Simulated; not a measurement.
{"formula": "Ag9AlS6", "space_group": "P1", "property": "effective masses", "method": {"name": "r²SCAN without spin–orbit coupling or phonons, as the bare bands' conductivity masses, averaged over each edge's carriers at 300 K", "program": "The DFT code and BoltzTraP2 26.3.1"}, "notes": ["A carrier's mass is the harmonic mean over directions.", "The distance to the next band is the least at one k-point, among the states within 0.1 eV of the edge.", "Coordinates of k are in the reciprocal axes of the conventional cell.", "The remaining notes are on the crystal's structure and ground state.", "r²SCAN puts Cu's and Ag's filled d levels too high, so such a compound's gap is typically 0.6 to 1.1 eV too narrow, and can close."], "caution": "Some of these results are doubtful; see the notes after them.", "structure": {"cell": {"a": 7.56, "b": 7.598, "c": 7.664, "alpha": 90.14, "beta": 119.59, "gamma": 119.65}, "sites": [["Ag", "1a", 0, 0, 0], ["Ag", "1a", 0.0237, 0.8028, 0.3918], ["Ag", "1a", 0.2794, 0.2577, 0.4509], ["Ag", "1a", 0.3288, 0.0399, 0.8709], ["Ag", "1a", 0.4788, 0.4984, 1.0019], ["Ag", "1a", 0.5169, 0.0165, 0.4621], ["Ag", "1a", 0.6052, 0.6569, 0.4301], ["Ag", "1a", 0.6902, 0.9616, 0.1507], ["Ag", "1a", 0.9335, 0.3854, 0.4745], ["Al", "1a", 0.9464, 0.496, 0.9588], ["S", "1a", 0.1761, 0.6103, 0.3173], ["S", "1a", 0.205, 0.6384, 0.8561], ["S", "1a", 0.4655, 0.2683, 0.2385], ["S", "1a", 0.6897, 0.6007, 0.8124], ["S", "1a", 0.7141, 0.1358, 0.8585], ["S", "1a", 0.9709, 0.0462, 0.5458]], "relaxed_in": "r²SCAN", "starting_structure": "a calculated one from the Alexandria database"}, "values": {"electron_mass_mₑ": 0.15, "electron_masses_by_direction_mₑ": {"at 17° from [1−10]": 0.13, "at 26° from the normal to the ac plane": 0.16, "along c": 0.18}, "electron_density_of_states_mass_mₑ": 0.14, "effective_density_of_conduction_states_at_300_K_per_cm3": 1.4e+18, "conduction_bottom_at": "Γ", "distance_to_the_next_conduction_band_eV": 2.38, "hole_mass_mₑ": 1.5, "hole_masses_by_direction_mₑ": {"at 17° from [1−11]": 1.2, "at 3° from [110]": 1.5, "at 27° from [011]": 2.2}, "hole_density_of_states_mass_mₑ": 2.4, "effective_density_of_valence_states_at_300_K_per_cm3": 9.5e+19, "valence_top_at": "near k = (0.03, 0.03, −0.03)", "distance_to_the_next_valence_band_eV": 0.0}, "ground_state": {"method": "r²SCAN", "program": "dft", "energy_above_hull_meV_per_atom": 1, "magnetic_order": "none"}, "notes_on_the_results": {"notes": ["The gap of these bands, 0.47 eV, is well under HSE06's with spin–orbit coupling, 0.96, so a light band's mass is probably too light."], "on_the_method": {"known_error": "These bands' gap is far from HSE06's, which our tests don't cover, and a light band's mass can then be off by a factor of two or more."}}, "run_times": {"this_property": ["r²SCAN single point with band energies, 6 runs (16 atoms, 4×4×4 k-mesh): from 11 s (bands at 1 k-point) to 60 s (bands at 288 k-points) on 16 vCPUs (AMD EPYC), summing to 3.9 min.", "BoltzTraP2, band interpolation and Boltzmann transport (16 atoms, 6 bands, 625 irreducible k-points): 7 s on 4 vCPUs (Intel Xeon).", "Together these used 63 vCPU-minutes."]}}